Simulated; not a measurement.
{"formula": "Ag2BiGaS4", "space_group": "Pmn2_1", "property": "Bader charges", "method": {"name": "r²SCAN, with Bader's analysis of the density", "program": "our DFT code", "known_error": "In our tests on over 100 crystals, our DFT code's and VASP's mean charges of an element differed by 0.01 e in the median, and by about 0.3 e at most, in perchlorates, where our DFT code's match a calculation with all the electrons."}, "notes": ["Sites are numbered by element in the order of the structure's list, and are given only where an element's atoms differ by 0.05 e or more.", "A Bader charge is not an oxidation state: in a salt it's usually smaller, and in an alloy it also counts how the atoms share the space.", "Our own script averages the atoms' charges, and gives any maximum of the density on a bond between two like atoms of a non-metal or metalloid to those atoms.", "The values leave out spin–orbit coupling.", "The remaining notes are on the crystal's structure and ground state.", "r²SCAN puts Cu's and Ag's filled d levels too high, so such a compound's gap is typically 0.6 to 1.1 eV too narrow, and can close.", "With spin–orbit coupling a gap in r²SCAN is usually too narrow, so it needn't be nearer the real one than the gap without."], "values": {"mean_charges_e": {"Ag": 0.43, "Bi": 1.33, "Ga": 1.32, "S": -0.88}, "charges_of_unlike_sites_e": {"S1": -0.86, "S2": -0.84, "S3": -0.91}, "mean_basin_volumes_Å3": {"Ag": 22.2, "Bi": 26.3, "Ga": 12.6, "S": 27.2}}, "structure": {"cell": {"a": 8.981, "b": 6.713, "c": 6.372}, "sites": [["Ag", "4b", 0.2525, 0.1904, 0], ["Bi", "2a", 0, 0.2894, 0.478], ["Ga", "2a", 0, 0.6644, 0.9985], ["S", "2a", 0, 0.3396, 0.8871], ["S", "2a", 0, 0.6616, 0.3638], ["S", "4b", 0.2084, 0.8213, 0.8944]], "relaxed_in": "r²SCAN", "starting_structure": "a calculated one from the Alexandria database"}, "ground_state": {"method": "r²SCAN", "program": "our DFT code", "energy_above_hull_meV_per_atom": 54, "magnetic_order": "none"}, "run_times": {"this_property": ["Our DFT code, r²SCAN single point with Bader charges (16 atoms, 96 k-points): 43 s on 4 vCPUs (AMD EPYC)."]}}